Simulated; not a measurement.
{"formula": "CoRuS2", "space_group": "P-4m2", "property": "one free layer's structure and bands, and the energy to peel it off the crystal", "method": {"name": "r²SCAN+rVV10", "program": "dft", "known_error": "In our tests its exfoliation energies lay within the wide scatter of measurements for three crystals and 35% under the one measurement for a fourth, and of gapless layers only graphene has been compared, whose work function it put 0.3 eV too low."}, "notes": ["The layer's values leave out spin–orbit coupling.", "The shortest contact between the crystal's layers is S–S.", "The layer was relaxed with about 14 Å of vacuum between its images, keeping its symmetry, and wasn't tested for distortions or unstable vibrations. Its cell is converged to about 0.3% by its stress, with any steps made between relaxations in fixed cells.", "The space group and the ground state are the bulk crystal's, as are the sizes of the errors in the later notes, though their warnings about the method hold for the layer too.", "The remaining notes are on the crystal's structure and ground state.", "r²SCAN puts the magnetic metals Cr, Fe and Co too low in energy beside many of their compounds, so this crystal's energy above the hull may be too high."], "structure": {"free_layer": {"layer_group_in_its_standard_setting": "p-4m2", "cell": {"a": 3.675, "b": 3.675, "gamma": 90.0}, "columns": ["element", "x", "y", "height_Å"], "atoms": [["Co", 0.0, 0.0, 0.0], ["Ru", 0.5, 0.5, 0.0], ["S", 0.5, 0.0, -1.275], ["S", 0.0, 0.5, 1.275]], "relaxed_in": "r²SCAN+rVV10"}, "bulk_crystal": {"cell": {"a": 3.681, "c": 4.961}, "sites": [["Co", "1a", 0, 0, 0], ["Ru", "1b", 0.5, 0.5, 0], ["S", "2g", 0, 0.5, 0.2556]], "relaxed_in": "r²SCAN+rVV10", "starting_structure": "a calculated one from the Alexandria database"}}, "values": {"exfoliation_energy_meV_per_Å2": 27.6, "exfoliation_energy_meV_per_atom": 94, "layer_band_gap_eV": 0.0, "layer_states_at_fermi_level_per_eV_per_atom": 0.32, "layer_work_function_eV": 4.41, "layer_magnetic_order": "none", "layer_thickness_between_outermost_nuclei_Å": 2.55, "layer_strain_when_freed_percent": -0.2, "layer_spacing_in_the_crystal_Å": 4.96, "shortest_contact_between_layers_Å": 3.56}, "ground_state": {"method": "r²SCAN+rVV10", "program": "dft", "energy_above_hull_meV_per_atom": 189, "magnetic_order": "none"}, "run_times": {"this_property": ["r²SCAN+rVV10 single point, 5 runs (4 atoms): from 10 s (225 k-points, cell with vacuum) to 35 s (3,150 k-points) on 4 vCPUs (Intel Xeon), summing to 1.8 min.", "r²SCAN+rVV10 single point (4 atoms, 3,150 k-points): 15 s on 16 vCPUs (AMD EPYC).", "r²SCAN+rVV10 relaxation in a fixed cell, 3 runs (4 atoms, 225 k-points, cell with vacuum): from 16 s (3 steps) to 18 s (4 steps) on 4 vCPUs (Intel Xeon), summing to 52 s.", "r²SCAN+rVV10 single point with band energies (4 atoms, 225 k-points, bands at 124 k-points, cell with vacuum): 25 s on 4 vCPUs (Intel Xeon).", "Together these used 16 vCPU-minutes."]}}